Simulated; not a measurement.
{"material": "amorphous SiO₂/largely crystalline HfO₂ with an oxide layer of 75% Pa and 25% Nb", "family": "dipole layers between amorphous silica and largely crystalline hafnia", "design": {"dopant": "Nb", "codopant": "Pa", "share": 75}, "added_cations_1e14_per_cm2": {"Nb": 1.81, "Pa": 5.44}, "method": "Learned potentials made this structure. NEP89 quenched the two films, and PET-MAD relaxed them, and then, with every mass set to 25 u, melted the middle of the stack at 5000 K, held it at 3200 K for 4.5 ps, cooled it to 1400 K in 9 ps and then to 100 K, and relaxed it. r²SCAN at 500 eV (PAW, Γ point, dipole correction) then relaxed it for up to 12 steps, towards 0.12 eV/Å. Atoms tagged 0 stayed where the potentials put them, and those tagged 2 moved as one body. The undoped stacks' and crystalline oxides' values were calculated beforehand in the DFT code, with the same PAW files. A threshold shift is the vacuum step of a blank, which is the same stack with a layer of HfO₂, less this stack's.", "check_against_measurements": "This method missed its check: for six elements, differences between mean shifts were 0.32 V off, where 0.25 was allowed and predicting no change gives 0.44. That supports a large change's direction, and not its size. The other quantities are unchecked. No measured shift was compared for Nb. No measured shift was compared for Pa.", "limits": "There is no silicon channel, gate metal or fixed charge, and the layer was put at the interface by hand. The potentials have no explicit long-range electrostatics. PET-MAD's energies favour large dipoles more than r²SCAN's do, so it probably exaggerates differences between layers. The slab's free faces can set its gap. The melt's height is fixed by an assumed volume for each oxide, which the added thickness mostly repeats.", "note": "This is one small glass. Its step scatters from glass to glass by 0.6 to 1.2 V, depending on the layer, so only the mean of many is a prediction. A state's shares are as the DFT code divides it among the atoms, and another division would give other shares.", "zero_of_the_shifts": "The blank only adds HfO₂ to HfO₂, which should shift nothing, yet its vacuum step lies 0.26 ± 0.05 V from that of the stack with no layer, for an unknown cause. So the zero of these shifts is unsure by about that much, and those from the blank were mostly more negative than the measured ones. This layer's mean shift is negative from the blank and positive from the stack with no layer, so the calculation doesn't show which way it moves a threshold.", "threshold_shift_of_all_cells_V": {"mean": -0.155, "standard_error": 0.06, "cells": 128, "mean_from_the_stack_with_no_layer": 0.11}, "r2SCAN": {"vacuum_step_hafnia_less_silica_eV": -1.353, "slab_gap_eV": 3.103, "highest_filled_state_shares": {"O": 0.92, "Si": 0.01, "Hf": 0.02, "Nb": 0.0, "Pa": 0.05}, "lowest_empty_state_shares": {"O": 0.09, "Si": 0.0, "Hf": 0.0, "Nb": 0.0, "Pa": 0.91}, "threshold_shift_V": 0.299, "largest_force_left_eV_per_angstrom": 0.058, "dopants": {"Nb": {"effective_coordination_number": 5.11, "oxygen_bond_angstrom": 1.948, "share_of_its_oxygens_on_Si": 0.1, "share_of_its_oxygens_on_Hf": 0.8}, "Pa": {"effective_coordination_number": 5.15, "oxygen_bond_angstrom": 2.158, "share_of_its_oxygens_on_Si": 0.38, "share_of_its_oxygens_on_Hf": 0.42}}, "Si_O_Si_bridges": 39, "oxygens_on_one_Si": 18, "O_O_bonds": 0}, "structure_from_the_learned_potentials": {"cell_angstrom": [10.5, 10.5, 30.0], "elements": "O Si O O O Si Si Si Si O O Si O O Si O O Si O O O Si O O O O O Si Si Si O O O O O Si O Si O Si O O O Si Si O O O Si Si O O Si O Si O O O O O O Si O O Si O O O O O O Si Hf O O Hf O Hf O Hf O O Hf O Hf O O O O O Hf Hf Hf O O Hf O O O Hf O Hf O Hf O O O O Hf Hf Hf Hf O Hf O O O Hf O O O O O Hf O Hf O O O O Hf O O O O Hf O O O O O Hf O O O Nb Pa O O Pa O Pa O O O O O O O O O O Nb O O O O O Pa Pa Pa O", "tags": "0001011010000111101011011110001101000101110000011001111010000110010101112222112111222211111122212211222211112211122221122121221111122111212222111111111111111111111111111111", "positions_angstrom": [[9.705, 2.914, 5.336], [5.353, 4.503, 6.747], [2.316, 9.972, 5.861], [6.315, 3.646, 10.661], [0.91, 6.389, 7.677], [7.66, 2.548, 17.541], [6.5, 9.788, 10.915], [0.956, 6.766, 6.078], [0.126, 7.006, 10.976], [6.154, 0.969, 7.943], [7.594, 1.298, 5.774], [10.492, 2.656, 8.487], [0.578, 3.699, 7.391], [6.914, 0.907, 10.851], [5.826, 2.121, 10.959], [1.376, 7.281, 9.98], [1.768, 10.143, 10.613], [9.18, 1.547, 6.113], [5.203, 9.814, 9.931], [6.654, 5.392, 6.368], [9.449, 2.721, 13.225], [3.097, 9.061, 14.221], [1.204, 1.643, 8.865], [9.894, 0.977, 15.094], [0.439, 5.512, 11.645], [5.222, 2.132, 12.436], [7.92, 3.661, 16.378], [7.882, 5.614, 7.373], [3.874, 9.891, 6.398], [2.011, 6.292, 8.863], [6.577, 7.183, 14.29], [6.522, 6.246, 10.103], [5.508, 2.968, 6.23], [1.375, 5.469, 15.091], [10.183, 0.298, 5.763], [0.75, 9.684, 6.326], [4.953, 0.424, 5.695], [7.765, 7.28, 9.658], [9.308, 1.839, 7.712], [1.033, 4.195, 10.74], [9.978, 10.357, 10.14], [1.59, 3.256, 11.903], [0.666, 5.363, 5.254], [6.073, 1.426, 6.377], [3.725, 6.947, 6.56], [9.153, 5.271, 6.529], [5.13, 4.514, 8.368], [2.084, 4.855, 9.643], [9.428, 1.114, 13.549], [10.303, 4.247, 6.07], [4.221, 5.457, 6.103], [10.303, 3.52, 9.862], [0.882, 0.099, 9.29], [1.51, 8.97, 14.594], [6.339, 4.725, 9.478], [3.804, 10.355, 7.962], [0.115, 8.328, 11.909], [2.442, 7.147, 5.624], [4.506, 8.368, 6.323], [0.769, 9.697, 7.96], [0.193, 8.203, 5.861], [7.257, 8.401, 17.266], [7.525, 8.793, 10.106], [7.91, 7.113, 8.024], [4.909, 0.551, 8.912], [6.095, 2.171, 17.442], [7.689, 4.542, 8.594], [4.618, 1.834, 9.859], [3.37, 6.848, 8.156], [6.299, 9.178, 12.376], [9.178, 6.802, 10.293], [0.35, 9.884, 11.471], [0.86, 6.573, 24.307], [0.851, 2.57, 22.739], [0.86, 5.096, 22.923], [4.358, 1.319, 24.319], [9.578, 3.777, 21.082], [2.548, 10.367, 19.194], [2.609, 5.422, 24.739], [0.817, 2.514, 20.488], [6.068, 3.557, 21.151], [9.511, 9.069, 20.971], [6.107, 3.982, 23.213], [6.11, 0.17, 24.746], [0.856, 1.316, 24.319], [7.856, 10.349, 22.925], [3.122, 5.615, 18.054], [2.611, 3.847, 21.099], [2.562, 1.309, 20.675], [2.472, 6.561, 20.523], [7.346, 9.193, 14.162], [4.628, 2.06, 20.62], [7.858, 6.572, 24.31], [4.354, 7.819, 22.732], [0.858, 10.351, 22.918], [7.928, 7.768, 20.52], [2.606, 2.612, 24.693], [7.853, 2.572, 22.733], [4.32, 1.951, 15.411], [9.616, 10.315, 18.984], [6.11, 7.862, 24.687], [7.857, 1.32, 24.317], [4.359, 10.347, 22.93], [2.608, 3.98, 23.217], [10.33, 9.769, 17.028], [0.802, 3.977, 19.073], [2.694, 0.5, 17.117], [6.115, 8.62, 21.006], [6.107, 9.234, 23.215], [9.607, 9.236, 23.204], [3.927, 7.519, 16.991], [1.367, 4.959, 17.121], [7.996, 8.94, 18.695], [4.358, 6.566, 24.314], [2.601, 7.865, 24.684], [9.6, 2.616, 24.695], [7.853, 7.822, 22.724], [0.887, 7.793, 20.666], [6.352, 1.059, 20.609], [9.609, 5.427, 24.737], [4.357, 5.096, 22.924], [0.108, 3.523, 16.224], [9.608, 7.867, 24.674], [4.286, 7.876, 20.576], [4.354, 2.568, 22.734], [2.606, 9.233, 23.21], [5.89, 7.606, 17.554], [7.993, 3.427, 18.932], [2.547, 3.092, 17.093], [3.679, 8.598, 18.793], [7.768, 2.393, 20.708], [9.609, 0.172, 24.735], [6.108, 5.42, 24.738], [7.694, 6.174, 19.461], [2.664, 9.114, 21.103], [9.356, 5.052, 19.346], [2.603, 0.17, 24.738], [3.501, 7.737, 13.311], [7.857, 5.099, 22.922], [0.86, 7.821, 22.721], [6.105, 2.613, 24.688], [9.606, 3.984, 23.218], [4.331, 0.83, 18.911], [0.837, 9.116, 19.197], [9.521, 1.264, 20.474], [3.498, 4.982, 19.776], [4.719, 6.022, 13.628], [4.482, 6.041, 15.684], [6.282, 4.615, 14.088], [0.294, 4.128, 13.976], [3.33, 10.499, 13.498], [7.445, 5.545, 15.519], [0.837, 1.163, 18.803], [9.877, 6.535, 20.619], [10.208, 5.87, 17.708], [8.696, 1.297, 17.749], [1.589, 2.311, 14.508], [4.951, 6.011, 20.191], [9.188, 8.499, 14.375], [9.244, 5.582, 14.409], [3.973, 8.878, 15.579], [0.105, 0.382, 12.686], [4.13, 2.003, 17.275], [4.281, 3.348, 19.042], [8.301, 7.275, 16.643], [3.514, 4.332, 13.441], [7.063, 9.518, 16.123], [1.791, 7.353, 16.833], [0.082, 7.977, 15.804], [3.393, 2.143, 13.433], [0.764, 1.479, 16.523], [8.008, 0.424, 13.438]]}, "structure_after_r2SCAN": {"cell_angstrom": [10.5, 10.5, 30.0], "elements": "O Si O O O Si Si Si Si O O Si O O Si O O Si O O O Si O O O O O Si Si Si O O O O O Si O Si O Si O O O Si Si O O O Si Si O O Si O Si O O O O O O Si O O Si O O O O O O Si Hf O O Hf O Hf O Hf O O Hf O Hf O O O O O Hf Hf Hf O O Hf O O O Hf O Hf O Hf O O O O Hf Hf Hf Hf O Hf O O O Hf O O O O O Hf O Hf O O O O Hf O O O O Hf O O O O O Hf O O O Nb Pa O O Pa O Pa O O O O O O O O O O Nb O O O O O Pa Pa Pa O", "tags": "0001011010000111101011011110001101000101110000011001111010000110010101112222112111222211111122212211222211112211122221122121221111122111212222111111111111111111111111111111", "positions_angstrom": [[9.705, 2.914, 5.336], [5.353, 4.503, 6.747], [2.316, 9.972, 5.861], [6.315, 3.636, 10.643], [0.91, 6.389, 7.677], [7.501, 2.879, 17.511], [6.477, 9.822, 10.911], [0.956, 6.766, 6.078], [0.098, 7.043, 10.949], [6.154, 0.969, 7.943], [7.594, 1.298, 5.774], [10.492, 2.656, 8.487], [0.578, 3.699, 7.391], [6.867, 0.942, 10.856], [5.763, 2.143, 10.962], [1.375, 7.292, 9.985], [1.655, 10.165, 10.65], [9.18, 1.547, 6.113], [5.192, 9.808, 9.924], [6.654, 5.392, 6.368], [9.371, 2.976, 13.111], [2.862, 9.354, 14.238], [1.204, 1.643, 8.865], [9.838, 1.281, 14.98], [0.395, 5.544, 11.65], [5.081, 2.211, 12.408], [7.686, 4.001, 16.343], [7.882, 5.614, 7.373], [3.874, 9.891, 6.398], [2.011, 6.292, 8.863], [6.405, 7.56, 14.412], [6.511, 6.247, 10.093], [5.508, 2.968, 6.23], [1.2, 5.732, 15.079], [10.183, 0.298, 5.763], [0.75, 9.684, 6.326], [4.953, 0.424, 5.695], [7.745, 7.287, 9.652], [9.308, 1.839, 7.712], [1.015, 4.217, 10.745], [9.888, 10.38, 10.054], [1.635, 3.292, 11.882], [0.666, 5.363, 5.254], [6.073, 1.426, 6.377], [3.725, 6.947, 6.56], [9.153, 5.271, 6.529], [5.13, 4.514, 8.368], [2.074, 4.871, 9.66], [9.276, 1.37, 13.463], [10.303, 4.247, 6.07], [4.221, 5.457, 6.103], [10.3, 3.526, 9.867], [0.839, 0.107, 9.28], [1.283, 9.23, 14.631], [6.339, 4.722, 9.474], [3.804, 10.355, 7.962], [0.01, 8.374, 11.879], [2.442, 7.147, 5.624], [4.506, 8.368, 6.323], [0.769, 9.697, 7.96], [0.193, 8.203, 5.861], [7.055, 8.805, 17.286], [7.502, 8.784, 10.16], [7.91, 7.113, 8.024], [4.909, 0.551, 8.912], [5.944, 2.456, 17.474], [7.689, 4.542, 8.594], [4.587, 1.836, 9.839], [3.37, 6.848, 8.156], [6.238, 9.299, 12.4], [9.165, 6.795, 10.263], [0.193, 9.942, 11.434], [0.674, 6.935, 24.284], [0.666, 2.932, 22.716], [0.674, 5.458, 22.9], [4.172, 1.681, 24.296], [9.389, 4.148, 21.051], [2.364, 10.72, 19.172], [2.423, 5.784, 24.716], [0.631, 2.872, 20.456], [5.877, 3.929, 21.116], [9.333, 9.44, 20.955], [5.921, 4.344, 23.19], [5.924, 0.532, 24.722], [0.67, 1.678, 24.296], [7.67, 10.711, 22.902], [2.992, 5.906, 18.008], [2.453, 4.201, 21.07], [2.358, 1.669, 20.654], [2.281, 6.916, 20.448], [7.189, 9.54, 14.213], [4.434, 2.416, 20.618], [7.672, 6.934, 24.286], [4.168, 8.181, 22.708], [0.672, 10.713, 22.894], [7.75, 8.14, 20.505], [2.42, 2.974, 24.67], [7.667, 2.934, 22.71], [4.171, 2.325, 15.415], [9.444, 10.682, 18.973], [5.924, 8.224, 24.664], [7.671, 1.682, 24.294], [4.173, 10.709, 22.907], [2.422, 4.342, 23.194], [10.184, 10.114, 16.998], [0.644, 4.354, 19.067], [2.55, 0.818, 17.093], [5.932, 8.977, 20.98], [5.922, 9.596, 23.192], [9.421, 9.598, 23.18], [3.744, 7.781, 17.0], [1.187, 5.241, 17.133], [7.793, 9.342, 18.704], [4.172, 6.928, 24.291], [2.416, 8.227, 24.661], [9.414, 2.978, 24.672], [7.668, 8.184, 22.701], [0.717, 8.157, 20.648], [6.163, 1.424, 20.615], [9.423, 5.789, 24.714], [4.171, 5.458, 22.901], [-0.071, 3.779, 16.217], [9.422, 8.229, 24.651], [4.11, 8.236, 20.549], [4.168, 2.93, 22.711], [2.42, 9.595, 23.186], [5.724, 7.931, 17.543], [7.826, 3.773, 18.893], [2.379, 3.402, 17.111], [3.5, 8.932, 18.752], [7.567, 2.764, 20.691], [9.423, 0.534, 24.712], [5.922, 5.782, 24.714], [7.509, 6.546, 19.434], [2.486, 9.476, 21.07], [9.156, 5.42, 19.317], [2.417, 0.532, 24.715], [3.268, 8.054, 13.298], [7.671, 5.461, 22.899], [0.674, 8.183, 22.697], [5.919, 2.975, 24.665], [9.42, 4.346, 23.195], [4.155, 1.164, 18.931], [0.655, 9.475, 19.181], [9.329, 1.638, 20.433], [3.345, 5.332, 19.76], [4.594, 6.409, 13.586], [4.446, 6.332, 15.668], [6.173, 5.079, 14.036], [0.072, 4.42, 14.034], [3.093, 10.814, 13.57], [7.181, 5.932, 15.621], [0.662, 1.521, 18.762], [9.704, 6.913, 20.557], [9.967, 6.144, 17.62], [8.574, 1.656, 17.669], [1.496, 2.72, 14.525], [4.781, 6.384, 20.172], [9.013, 8.853, 14.39], [9.032, 5.866, 14.59], [3.748, 9.128, 15.588], [-0.174, 0.49, 12.577], [3.976, 2.335, 17.283], [4.122, 3.689, 19.023], [8.148, 7.725, 16.673], [3.485, 4.684, 13.324], [6.83, 9.932, 16.158], [1.592, 7.577, 16.841], [-0.136, 8.252, 15.845], [3.273, 2.471, 13.418], [0.628, 1.739, 16.481], [7.798, 0.789, 13.477]]}, "run_times": ["melt and quench of 2 cells with the learned potential PET-MAD, 64 runs (172 atoms): 2,257 to 5,533 s each on 4 vCPUs (AMD EPYC, Intel Xeon).", "r²SCAN relaxation, 128 runs (172 atoms): 308 to 2,374 s each on 16 vCPUs (AMD EPYC, Intel Xeon).", "HSE06 single point, 4 runs (172 atoms): 555 to 691 s each on 16 vCPUs (AMD EPYC)."]}